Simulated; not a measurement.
{"formula": "CaSnTeO6", "space_group": "P-31c", "property": "surface energy and band edges", "of": {"face": "(1 0 -1 3)", "terminations": ["O, with Ca at 0.54 Å, SnO2 at 0.72 Å and O at 1.29 Å beneath it as cut", "O, with SnO2 at 0.72 Å and O at 1.29 Å beneath it as cut"]}, "method": {"name": "r²SCAN on a slab", "program": "dft"}, "notes": ["The cut isn't flat, but goes round some atoms.", "The cut breaks 7.8 Ca–O (2.40 Å), 2.2 Sn–O (2.07 Å) and 2.2 Te–O (1.93 Å) bonds per nm², for the two new faces together.", "The slab's two sides differ, so its energy and stress are their means, and any pair of numbers is in the order of the terminations.", "The slab is bare and stoichiometric. A learned potential (PET-OMat) chose its cut.", "The values leave out spin–orbit coupling.", "The remaining notes are on the crystal's structure and ground state.", "The gap in r²SCAN is typically 20 to 30% too narrow, by our tests."], "caution": "Some of these results are doubtful; see the notes after them.", "values": {"mean_surface_energy_J_per_m2": null, "ionisation_energy_eV": null, "electron_affinity_eV": null}, "structure": {"cell": {"a": 5.285, "c": 9.99}, "sites": [["Ca", "2b", 0, 0, 0], ["Sn", "2c", "1/3", "2/3", 0.25], ["Te", "2d", "2/3", "1/3", 0.25], ["O", "12i", 0.0191, 0.3767, 0.6413]], "relaxed_in": "r²SCAN", "starting_structure": "a calculated one from the Alexandria database", "slab": {"atoms": 108, "thickness_A": 16.2, "surface_cell": {"a": 5.29, "b": 17.19, "gamma": 81.2}}}, "ground_state": {"method": "r²SCAN", "program": "dft", "energy_above_hull_meV_per_atom": 0, "magnetic_order": "none"}, "notes_on_the_results": {"notes": ["As cut, the slab has an electric field inside, from a polar cut or from charge that passes between its sides, and it wasn't relaxed. Another termination of this face needn't have one. Such a field tilts a slab's levels, and makes its energy depend on its thickness. So its figures are unreliable, and none is given as a value."], "on_the_method": {"known_error": "None applies, since it gives no value."}}, "run_times": {"this_property": ["The learned potential PET-OMat, first guess at the structure, which DFT may not use (18 atoms): 12 s on 4 vCPUs (AMD EPYC).", "The learned potential PET-OMat, screening and relaxations of candidate slabs, 4 runs (at most 128 atoms): from 1.8 min (1 face) to 8.4 min (13 faces) on 16 vCPUs, summing to 15 min.", "r²SCAN relaxation in a fixed cell, 6 runs (cell with vacuum): from 22 s (54 atoms, 8 k-points, 7 steps) to 2.6 min (108 atoms, 8 k-points, 5 steps) on 16 vCPUs, summing to 6.7 min.", "r²SCAN single point, 15 runs: from 7 s (36 atoms, 36 k-points) to 18 min (108 atoms, 44 k-points, cell with vacuum) on 16 vCPUs, summing to 39 min.", "r²SCAN single point, 3 runs (18 atoms): from 21 s (64 k-points) to 44 s (144 k-points) on 4 vCPUs (Intel Xeon), summing to 95 s.", "r²SCAN single point with band energies, 3 runs (bands at 22 k-points, cell with vacuum): from 66 s (90 atoms, 18 k-points) to 3.0 min (108 atoms, 8 k-points) on 16 vCPUs, summing to 5.8 min.", "r²SCAN single point with band energies, 2 runs (18 atoms, bands at 1 k-point): 9 s (32 k-points) and 9 s (48 k-points) on 4 vCPUs (Intel Xeon).", "HSE06 single point with band energies (18 atoms, 32 k-points, bands at 1 k-point): 27 s on 16 vCPUs (AMD EPYC).", "HSE06 single point, 3 runs (cell with vacuum): from 2.0 min (72 atoms, 3 k-points) to 4.3 min (72 atoms, 6 k-points) on 16 vCPUs (Intel Xeon), summing to 10 min.", "Together these used 21 vCPU-hours.", "These runs were for 5 cuts of its faces together."]}}